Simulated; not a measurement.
{"formula": "EuI3O9", "space_group": "P2_1/c", "property": "electric field gradients and quadrupole couplings", "method": {"name": "r²SCAN", "program": "dft", "known_error": "In our tests on 74 crystals, none a known magnet or with a U, 83 quadrupole couplings lay typically 10% from the measured ones, but small ones can be far off, and in four salts with nearly degenerate d orbitals Fe's Mössbauer splittings were mostly 1.6 to 3 times too large."}, "notes": ["The gradients are for atoms at rest. Vzz is the tensor's principal value of largest size. A coupling is the size of eQVzz/h, for the isotope's tabulated quadrupole moment Q (Stone, IAEA, INDC(NDS)-0833, 2021). A site's number counts its element's sites in the structure's order.", "Spin–orbit coupling is left out, which can move the gradients at and beside Eu and I. In our tests it moved some heavy elements' by next to nothing, and Bi's in Bi₂Se₃ by over half.", "The gradients are those of the magnetic state, whose order, uneven filling of the orbitals or slight distortion can give a site a gradient or an asymmetry that the structure's symmetry forbids. Where it makes a site's atoms differ, the largest is given. An NQR line leaves out the hyperfine field of that order, which would split it.", "The remaining notes are on the crystal's structure and ground state.", "r²SCAN puts Eu's filled 4f levels too high, which narrows the gap of a compound of divalent Eu or closes it, and its volume can be 5% too small. It also binds trivalent Eu too weakly, by about 0.6 eV for each Eu atom beyond its usual error, in our test against measurement.", "Beside the open 4f shell of trivalent Ce, Eu or Yb, the gap in r²SCAN usually opens at the 4f levels, and was 4 to 8 times too narrow in our tests on five oxides.", "r²SCAN can choose the wrong magnetic order, or give one to a crystal that really has none."], "caution": "The crystal's structure or ground state is in some doubt; see the notes after the results.", "values": {"sites": {"Eu": {"Vzz_1e21_V_per_m2": null}, "I1": {"Vzz_1e21_V_per_m2": -54.8, "asymmetry": 0.14, "Vzz_axis": "at 55° to its shortest bond (to O)", "isotope": "127I", "quadrupole_coupling_size_MHz": 912, "highest_NQR_line_MHz": 272}, "I2": {"Vzz_1e21_V_per_m2": -57.5, "asymmetry": 0.22, "Vzz_axis": "at 52° to its shortest bond (to O)", "isotope": "127I", "quadrupole_coupling_size_MHz": 956, "highest_NQR_line_MHz": 284}, "I3": {"Vzz_1e21_V_per_m2": -54.3, "asymmetry": 0.14, "Vzz_axis": "at 56° to its shortest bond (to O)", "isotope": "127I", "quadrupole_coupling_size_MHz": 904, "highest_NQR_line_MHz": 270}, "O1": {"Vzz_1e21_V_per_m2": 13.7, "asymmetry": 0.09, "isotope": "17O", "quadrupole_coupling_size_MHz": 8.47, "highest_NQR_line_MHz": 2.54}, "O2": {"Vzz_1e21_V_per_m2": 13.5, "asymmetry": 0.29, "isotope": "17O", "quadrupole_coupling_size_MHz": 8.39, "highest_NQR_line_MHz": 2.48}, "O3": {"Vzz_1e21_V_per_m2": 14.5, "asymmetry": 0.16, "isotope": "17O", "quadrupole_coupling_size_MHz": 8.97, "highest_NQR_line_MHz": 2.68}, "O4": {"Vzz_1e21_V_per_m2": 12.9, "asymmetry": 0.24, "isotope": "17O", "quadrupole_coupling_size_MHz": 8.01, "highest_NQR_line_MHz": 2.38}, "O5": {"Vzz_1e21_V_per_m2": 14.4, "asymmetry": 0.2, "isotope": "17O", "quadrupole_coupling_size_MHz": 8.93, "highest_NQR_line_MHz": 2.66}, "O6": {"Vzz_1e21_V_per_m2": 14.8, "asymmetry": 0.04, "isotope": "17O", "quadrupole_coupling_size_MHz": 9.16, "highest_NQR_line_MHz": 2.75}, "O7": {"Vzz_1e21_V_per_m2": 13.9, "asymmetry": 0.51, "isotope": "17O", "quadrupole_coupling_size_MHz": 8.59, "highest_NQR_line_MHz": 2.46}, "O8": {"Vzz_1e21_V_per_m2": 14.0, "asymmetry": 0.17, "isotope": "17O", "quadrupole_coupling_size_MHz": 8.64, "highest_NQR_line_MHz": 2.58}, "O9": {"Vzz_1e21_V_per_m2": 14.6, "asymmetry": 0.04, "isotope": "17O", "quadrupole_coupling_size_MHz": 9.04, "highest_NQR_line_MHz": 2.71}}}, "structure": {"cell": {"a": 8.784, "b": 5.913, "c": 16.7, "beta": 114.64}, "sites": [["Eu", "4e", 0.1385, 0.2295, 0.098], ["I", "4e", 0.0698, 0.1836, 0.3506], ["I", "4e", 0.3587, 0.6419, 0.5221], ["I", "4e", 0.4176, 0.5962, 0.8001], ["O", "4e", 0.0638, 0.0575, 0.702], ["O", "4e", 0.0964, 0.6086, 0.6705], ["O", "4e", 0.0948, 0.088, 0.4594], ["O", "4e", 0.1319, 0.594, 0.4898], ["O", "4e", 0.3347, 0.5941, 0.8833], ["O", "4e", 0.3449, 0.1821, 0.2555], ["O", "4e", 0.3603, 0.0876, 0.9469], ["O", "4e", 0.3662, 0.0061, 0.6323], ["O", "4e", 0.4016, 0.0266, 0.1201]], "relaxed_in": "r²SCAN", "starting_structure": "a calculated one from the Materials Project"}, "ground_state": {"method": "r²SCAN", "program": "dft", "energy_above_hull_meV_per_atom": 0, "magnetic_order": "ferromagnetic", "kind_of_order_is_decided_in_this_method": false}, "notes_on_the_results": {"notes": ["In 10²¹ V/m², Vzz comes out as +8.67 (asymmetry 0.72) at Eu. That isn't given as a value, since the f shell isn't half full, and this calculation can't be relied on for which of its orbitals are filled.", "By Löwdin's projections, I1's p orbital along the axis of Vzz holds 1.14 electrons, and the two across it 0.83 each on average; I2's p orbital along the axis of Vzz holds 1.14 electrons, and the two across it 0.83 each on average; I3's p orbital along the axis of Vzz holds 1.16 electrons, and the two across it 0.84 each on average. These counts move charge from anions to cations, so they compare only between sites with like neighbours, and to about 0.03 electron. In our tests such counts followed large changes of a gradient, but not always those of about 10%.", "The remaining notes are on the crystal's structure and ground state.", "Its Eu has a moment of about 6 μB, which marks it as trivalent, or nearly so. The real trivalent ion has no moment in its ground state, since its orbital moment, which is left out here, cancels its spin. r²SCAN also puts its one empty majority-spin 4f level at or just above the Fermi level, which closes any real gap or makes it far too narrow.", "The magnetic order is undecided, since the lowest states are too close to rank with confidence.", "The ground state's band edges weren't searched for again with spin–orbit coupling, so its gap with that may be too wide."]}, "run_times": {"this_property": ["r²SCAN single point with electric field gradients (52 atoms, 60 k-points, spin-polarised): 3.4 min on 16 vCPUs (AMD EPYC).", "r²SCAN single point (52 atoms, 60 k-points, spin-polarised): 4.6 min on 16 vCPUs (AMD EPYC).", "Together these used 2.1 vCPU-hours."]}}